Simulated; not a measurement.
{"formula": "Cu2Ti3O8", "space_group": "C2/m", "property": "surface energy and band edges", "of": {"face": "(1 0 0)", "termination": "Cu, with 2 O at 0.93 Å beneath it as cut"}, "method": {"name": "r²SCAN on a slab, with HSE06 for the band edges that are marked so", "program": "dft"}, "notes": ["The cut breaks 13.5 Cu–O (2.02 Å) bonds per nm², for the two new faces together.", "The slab is bare and stoichiometric. A learned potential (PET-OMat) chose its cut and starting positions, from which r²SCAN relaxed it, with its middle held.", "The remaining notes are on the crystal's structure and ground state.", "r²SCAN can choose the wrong magnetic order, or give one to a crystal that really has none."], "caution": "Some of these results are doubtful; see the notes after them.", "structure": {"cell": {"a": 9.652, "b": 5.802, "c": 5.111, "beta": 99.85}, "sites": [["Cu", "4i", 0.2796, 0, 0.9474], ["Ti", "2a", 0, 0, 0], ["Ti", "4h", 0, 0.263, 0.5], ["O", "4i", 0.099, 0, 0.3549], ["O", "4i", 0.3956, 0, 0.62], ["O", "8j", 0.1223, 0.2313, 0.8633]], "relaxed_in": "r²SCAN", "starting_structure": "a calculated one from the Open Quantum Materials Database", "slab": {"atoms": 65, "thickness_A": 23.8, "surface_cell": {"a": 5.11, "b": 5.8, "gamma": 90.0}}}, "values": {"surface_energy_J_per_m2": null, "ionisation_energy_eV": null, "electron_affinity_eV": null}, "ground_state": {"method": "r²SCAN", "program": "dft", "energy_above_hull_meV_per_atom": 92, "magnetic_order": "antiferromagnetic"}, "notes_on_the_results": {"notes": ["The slab, or the cell that it's set against, may not have kept the crystal's state of spins and orbitals, since the slab has under a quarter of that cell's gap. So its figures are unreliable, and none is given as a value.", "The remaining notes are on the crystal's structure and ground state.", "Without a U, the gap in r²SCAN of a compound with moments on an open d shell can be several times too narrow."], "on_the_method": {"known_error": "None applies, since it gives no value."}}, "run_times": {"this_property": ["The learned potential PET-OMat, first guess at the structure, which DFT may not use (13 atoms): 8 s on 4 vCPUs (Intel Xeon).", "The learned potential PET-OMat, screening and relaxations of candidate slabs, 4 runs: from 59 s (at most 96 atoms, 1 face) to 4.3 min (at most 96 atoms, 13 faces) on 16 vCPUs (Intel Xeon), summing to 8.8 min.", "r²SCAN relaxation in a fixed cell, 6 runs (spin-polarised, cell with vacuum): from 71 s (39 atoms, 12 k-points, 6 steps) to 3.4 min (78 atoms, 9 k-points, 7 steps) on 16 vCPUs (Intel Xeon), summing to 14 min.", "r²SCAN single point, 10 runs (spin-polarised): from 14 s (39 atoms, 12 k-points, cell with vacuum) to 3.5 min (65 atoms, 30 k-points, cell with vacuum) on 16 vCPUs, summing to 15 min.", "r²SCAN single point, 2 runs (13 atoms, spin-polarised): 40 s (80 k-points) and 46 s (96 k-points) on 4 vCPUs (Intel Xeon).", "r²SCAN single point with band energies, 3 runs (spin-polarised, cell with vacuum): from 1.7 min (65 atoms, 30 k-points, bands at 28 k-points) to 5.3 min (78 atoms, 12 k-points, bands at 29 k-points) on 16 vCPUs, summing to 11 min.", "r²SCAN single point with band energies (13 atoms, 50 k-points, bands at 1 k-point, spin-polarised): 17 s on 4 vCPUs (Intel Xeon).", "HSE06 single point with band energies (13 atoms, 50 k-points, bands at 4 k-points, spin-polarised): 35 s on 16 vCPUs (Intel Xeon).", "HSE06 single point, 3 runs (spin-polarised, cell with vacuum): from 1.9 min (52 atoms, 6 k-points) to 3.7 min (39 atoms, 9 k-points) on 16 vCPUs, summing to 7.7 min.", "Together these used 15 vCPU-hours.", "These runs were for 3 cuts of its faces together."]}}